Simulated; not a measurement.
{"title": "Selective deposition: a molecule's loss from a full layer of EtSH [ethanethiol] on bare Cu(111), by heat", "notation": "A star marks what is bound to the surface. Where an atom or a bond is called the face's, it may be the layer's.", "scope": "Only a few sorts of loss were searched, and “the by-product” is whatever leaves the layer. The molecule's going back as it came isn't among them. What a scission leaves on the metal wasn't followed further. No other isomer of what leaves was searched.", "series": [{"series": "Selective deposition: a molecule's loss from a layer of EtSH [ethanethiol] on each surface, by heat", "what_changes": "the surface"}, {"series": "Selective deposition: a molecule's loss from a layer of each inhibitor on bare Cu(111), by heat", "what_changes": "the inhibitor"}], "method": {"slab": "The slab was cut from the bulk crystal, with 4 atomic layers. The lowest 2 are held at the bulk's places. Its pattern was then repeated in a wider cell. It carries a layer of C₂H₅S from EtSH, held by S–Cu bonds (EtSH → C₂H₅S* + ½ H₂), with 9 in the cell, or 6.1 per nm². Learned potentials proposed that packing, and it's full by our own criterion. For each sort of loss up to three molecules were tried, from the half that the potential finds better held (or the nearest pairs, for a disulfide), and the easiest is given. A weaker one may go sooner, and the last ones later. For this record DFT relaxed all but the 54 held atoms of the slab's 180 (Cu₁₀₈C₁₈H₄₅S₉), in a periodic cell of 13.08 by 13.08 Å at 120° (1.48 nm²) that is 27.5 Å high.", "dft": "Plane-wave PAW DFT, with a cutoff of 510 eV (around which the plane waves fade out), a 2×2 mesh of k-points shifted from Γ by 0.5 and 0.5 of a step, Gaussian smearing of 0.2 eV and a dipole correction. Each gas is one molecule in a box, at the same cutoff. Structures were converged on r²SCAN+rVV10's own forces, to 0.03 eV/Å unless a doubt says otherwise, by our optimiser, in which a learned potential only chooses the next point. Each energy is then a single point with a search for lower electronic states, magnetic ones included. The values in optB88-vdW, rev-vdW-DF2 and RPBE are such single points on r²SCAN+rVV10's structures, and not those methods' own minima or saddles. RPBE has no dispersion term, so can put a state that dispersion binds, as it does a large adsorbed molecule, far too high.", "search_for_reactions": "The sorts of reaction were chosen by rule, from the molecule's groups and the face's sites. Each was searched with the potential PET-MAD (PET-MAD-S 1.6, learned from r²SCAN without spin), with D3(BJ) added, from many conformers at a few sites of each kind, by climbing from half-made bonds and by driving them. DFT followed the likeliest paths of the likeliest sorts, going by their tops and by how firmly their products are held. A product is its own path's, and a lower one may lie at another site. A saddle has a negative curvature in DFT, and was followed down on both sides. No barrier was searched for between the layer and a path's own start. A lower path, or another reaction altogether, may exist.", "warnings": "The optimiser's points go through the program's interface for dynamics, which can warn of a trajectory's energy whenever the search jumps to an unrelated structure. A real change of electronic state at a given structure shows against its single point, and is then listed as a doubt.", "states": "All of these are r²SCAN+rVV10's, unless a key names another method. An atom's number is its place in the cell, and a bonded neighbour is any atom within about 1.3 times the sum of the covalent radii, which at a saddle can be a mere contact. Energies count from the surface before the step, with any arriving gas far away. An imaginary wavenumber is from DFT's curvature along a direction that the optimiser's model gave, so its size is a lower limit. Atoms' moments are Hirshfeld's. Where a molecule has no bound empty level, its LUMO is a state of its box. The dipole is the whole cell's, and is positive where its positive end is on top. Positions are those of the molecule and the atoms that hold it, with the vacuum along +z."}, "known_errors": ["This method's transition states missed our check against measurements: r²SCAN+rVV10 put 18 of 19, mostly of small molecules on silicon and metals, lower against the gas than experiments do, and was off by 0.38 eV on average (76% of their mean size, or 3.7 decades in a rate at 250 °C), and rev-vdW-DF2 by 0.30 eV (59%). A second check judged r²SCAN+rVV10's mean errors by pass marks that we fixed beforehand. Its measurements are mostly of small molecules, and its desorptions mostly of weakly bound ones, near 200 K. The 55 free-energy barriers to desorption from metals were 22% off, mostly too high, which passes, but is no better than guessing one value for all (rev-vdW-DF2 was 30% off, mostly too low, and misses). Without Au and Ag r²SCAN+rVV10's error is 32%, which would miss. The 31 on bare oxides and graphite were 18% off, which passes (rev-vdW-DF2 was 29% off, and misses). The 20 prefactors of desorption were 1.5 decades off, mostly too high, which only just passes, but is no better than guessing one value for all. The 16 free-energy barriers to a first reaction on metals were 26% off, mostly too low, which misses (rev-vdW-DF2 was 26% off, mostly too low, and misses). The 14 free-energy barriers to a layer's decomposition on metals were 51% off, mostly too high, which misses, and is no better than guessing one value for all (rev-vdW-DF2 was 50% off, and misses). The worst was four times too high, in a perfect layer that left its fragments no free site, and 3 more layers gave no value. The 10 chances that a precursor reacts at a collision were 4.2 decades off, too high in 8, which misses, and is no better than guessing one value for all (rev-vdW-DF2 was 4.0 decades off, too high in 8, and misses). About half of those references are our estimates from the dose that saturates a face, whereas the calculation is for its best site. The 12 chances that H₂ or CH₄ reacts at a collision with a metal were 1.6 decades off, too high in 12, which passes (rev-vdW-DF2 was 1.0 decades off, too high in 10, and passes). The 43 full layers' densities were 27% off, which misses. On metals the outcome was right for 42 of 43 molecules that react on heating, and 18 of 27 that leave whole, which misses. Another 5 of its slowest cases hadn't ended. No rate was checked for a precursor of Mo, Ru or Hf, on a native oxide, or for any precursor on a layer.", "Outside the rates, energies are electronic ones, extrapolated to no smearing, with no zero-point, thermal or entropy terms and no spin–orbit coupling. They hold for this slab and coverage, and the slab's size wasn't varied for this case.", "The layer is one small, perfect patch, and its neighbours' rearranging adds noise to every energy. A molecule beside a gap, a step or an earlier loss may go much sooner. One that has made further bonds to the face or to its neighbours, which this layer leaves out, may go much later.", "These are calculated steps on ideal slabs, and no forecast of whether or where a film grows, even where the methods agree. A rule that we built on such steps called 22 of 50 published cases of selective deposition rightly (44%), where always saying “no selectivity” gets 25."], "doubts": ["Some of these results are doubtful; see the notes after them."], "reactions": [{"sort": "loss of an alkene", "equation": "C₂H₅S* → C₂H₄ + SH*", "reacting_bonds": {"where_the_path's_search_began": "with a hydrogen going to an S atom bonded to one C and three Cu, for the second molecule that was tried", "bonds_to_form": ["H169–S167"], "bonds_to_break": ["S167–C166", "C165–H169"]}, "outcome": "Two saddles were found on the path.", "values": [{"quantity": "energy of the highest saddle, from the surface before it", "eV": {"r²SCAN+rVV10": 1.74, "optB88-vdW": 1.63, "rev-vdW-DF2": 1.64, "RPBE": 1.72}, "agreement": "The slab's 3 methods with dispersion agree on the sign, and span 0.11 eV, or 6% of r²SCAN+rVV10's value. RPBE, without dispersion, has the same sign as r²SCAN+rVV10."}, {"quantity": "reaction energy with all the products on the surface, from the surface before it", "eV": {"r²SCAN+rVV10": 1.11, "optB88-vdW": 0.97, "rev-vdW-DF2": 1.01, "RPBE": 0.65}, "agreement": "The slab's 3 methods with dispersion agree on the sign, and span 0.14 eV, or 13% of r²SCAN+rVV10's value. RPBE, without dispersion, has the same sign as r²SCAN+rVV10."}, {"quantity": "reaction energy with the by-product in the gas, from the surface before it", "eV": {"r²SCAN+rVV10": 1.35, "optB88-vdW": 1.3, "rev-vdW-DF2": 1.25, "RPBE": 0.54}, "agreement": "The slab's 3 methods with dispersion agree on the sign, and span 0.10 eV, or 7% of r²SCAN+rVV10's value. RPBE, without dispersion, has the same sign as r²SCAN+rVV10."}, {"quantity": "desorption energy of the by-product, which includes the surface's relaxation afterwards, with no barrier searched for"}], "notes": ["Where two minima follow each other on the path, the saddle between them wasn't located. They can differ in conformation or in bonding."], "states": [{"state": "the path's start", "is": "a minimum", "energy_eV": 0.12, "lengths_Å": {"H169–S167": 2.95, "S167–C166": 1.85, "C165–H169": 1.09}}, {"state": "saddle 1", "is": "a saddle", "energy_eV": 1.06, "lengths_Å": {"H169–S167": 3.15, "S167–C166": 2.74, "C165–H169": 1.09}, "angles_deg": {"C166–S167–H169": 42, "C165–H169–S167": 87}, "imaginary_wavenumber_per_cm": 164, "bonded_neighbours_Å": {"C165": "H169 1.09, H168 1.09, H170 1.10, C166 1.48", "C166": "H172 1.08, H171 1.08, C165 1.48", "S167": "Cu87 2.20, Cu92 2.22, Cu91 2.25", "H169": "C165 1.09"}, "bader_charges_e": {"C165": 0.04, "C166": -0.06, "S167": -0.66, "H169": 0.03}, "moments_muB": {"cell": 0.76, "C165": 0.05, "C166": 0.57, "S167": -0.01, "H169": 0.01}, "work_function_eV": 3.32, "dipole_e_Å": 1.33}, {"state": "intermediate 1", "is": "a minimum", "energy_eV": 1.0, "lengths_Å": {"H169–S167": 3.11, "S167–C166": 3.47, "C165–H169": 1.09}}, {"state": "intermediate 2", "is": "a minimum", "energy_eV": 1.0, "lengths_Å": {"H169–S167": 3.28, "S167–C166": 3.59, "C165–H169": 1.1}}, {"state": "saddle 2", "is": "a saddle", "energy_eV": 1.74, "lengths_Å": {"H169–S167": 1.66, "S167–C166": 3.76, "C165–H169": 1.33}, "angles_deg": {"C166–S167–H169": 15, "C165–H169–S167": 169}, "imaginary_wavenumber_per_cm": 1806, "bonded_neighbours_Å": {"C165": "H168 1.09, H170 1.09, H169 1.33, C166 1.38", "C166": "H172 1.08, H171 1.08, C165 1.38", "S167": "H169 1.66, Cu87 2.22, Cu91 2.26, Cu92 2.29", "H169": "C165 1.33, S167 1.66"}, "bader_charges_e": {"C165": -0.09, "C166": -0.06, "S167": -0.66, "H169": 0.18}, "moments_muB": {"cell": 0.24, "C165": -0.01, "C166": 0.23, "S167": -0.03, "H169": 0.02}, "work_function_eV": 3.23, "dipole_e_Å": 1.4}, {"state": "the path's end", "is": "a minimum", "energy_eV": 1.11, "lengths_Å": {"H169–S167": 1.36, "S167–C166": 4.43, "C165–H169": 3.23}, "bonded_neighbours_Å": {"C165": "H168 1.08, H170 1.08, C166 1.33", "C166": "H171 1.08, H172 1.08, C165 1.33", "S167": "H169 1.36, Cu87 2.28, Cu91 2.33, Cu92 2.55", "H169": "S167 1.36"}, "bader_charges_e": {"C165": -0.04, "C166": -0.04, "S167": -0.41, "H169": -0.01}, "work_function_eV": 3.3, "dipole_e_Å": 1.34}, {"state": "the surface after the step", "is": "a minimum", "lengths_Å": {"H169–S167": 1.36}, "bonded_neighbours_Å": {"S167": "H169 1.36, Cu87 2.29, Cu91 2.34, Cu92 2.57", "H169": "S167 1.36"}, "bader_charges_e": {"S167": -0.42, "H169": -0.01}, "work_function_eV": 3.25, "dipole_e_Å": 1.38}, {"state": "the leaving gas", "is": "a molecule of C₂H₄", "bader_charges_e": {"C165": -0.03, "C166": -0.03}, "homo_lumo_gap_eV": {"r²SCAN+rVV10": 6.24}}], "positions_Å": {"saddle 2": "Cu87 2.89 2.58 12.11; Cu91 2.90 -0.06 12.12; Cu92 5.09 1.22 12.16; C165 5.32 1.40 16.18; C166 5.30 2.61 16.85; S167 3.51 1.31 13.82; H168 4.83 0.55 16.64; H169 4.52 1.49 15.12; H170 6.20 1.15 15.59; H171 4.57 2.82 17.63; H172 5.93 3.42 16.54", "the surface after the step": "Cu87 2.92 2.53 12.17; Cu91 2.91 -0.01 12.19; Cu92 5.09 1.22 12.08; S167 3.43 1.30 14.05; H169 4.77 1.25 14.26"}}, {"sort": "S–C scission", "equation": "C₂H₅S* → C₂H₅* + S*", "reacting_bonds": {"where_the_path's_search_began": "with the C brought to a Cu atom bonded to nine Cu and one S, for the third molecule that was tried", "bonds_to_break": ["S127–C126"], "pairs_that_the_search_drew_together": ["C126–Cu103"]}, "outcome": "One saddle was found on the path.", "doubts": ["Some of these results are doubtful; see the notes after them."], "values": [{"quantity": "energy of the highest saddle, from the surface before it", "eV": {"optB88-vdW": 1.04, "rev-vdW-DF2": 1.14, "RPBE": 1.17}}, {"quantity": "reaction energy with all the products on the surface, from the surface before it", "eV": {"r²SCAN+rVV10": 0.7, "optB88-vdW": 0.44, "rev-vdW-DF2": 0.58, "RPBE": 0.64}, "agreement": "The slab's 3 methods with dispersion agree on the sign, and span 0.26 eV, or 37% of r²SCAN+rVV10's value. RPBE, without dispersion, has the same sign as r²SCAN+rVV10."}], "states": [{"state": "the saddle", "is": "a saddle", "lengths_Å": {"S127–C126": 2.3, "C126–Cu103": 2.23}, "imaginary_wavenumber_per_cm": 279, "bonded_neighbours_Å": {"Cu103": "S127 2.21, S151 2.27, S143 2.33, C126 2.23, Cu106 2.52, Cu90 2.60", "C126": "H131 1.09, H132 1.10, C125 1.50, Cu103 2.23", "S127": "Cu103 2.21, Cu102 2.24, Cu106 2.30, Cu105 2.44"}, "bader_charges_e": {"Cu103": 0.52, "C126": -0.12, "S127": -0.59}, "work_function_eV": 3.14, "dipole_e_Å": 1.47, "other_bonds_since_the_reactants": "Cu103–S143 formed, and Cu71–Cu103, Cu75–Cu103, Cu76–Cu103, Cu83–Cu103, Cu86–Cu103, Cu95–S143, Cu98–Cu103 and Cu102–Cu103 parted"}, {"state": "the path's end", "is": "a minimum", "energy_eV": 0.7, "lengths_Å": {"S127–C126": 3.17, "C126–Cu103": 1.99}, "bonded_neighbours_Å": {"Cu103": "C126 1.99, S127 2.27, S143 2.29, S151 2.52, Cu106 2.55, Cu90 2.68", "C126": "H131 1.09, H132 1.10, C125 1.52, Cu103 1.99", "S127": "Cu102 2.21, Cu106 2.23, Cu103 2.27, Cu105 2.31"}, "bader_charges_e": {"Cu103": 0.56, "C126": -0.18, "S127": -0.72}, "work_function_eV": 3.52, "dipole_e_Å": 1.17, "other_bonds_since_the_reactants": "Cu103–S127 and Cu103–S143 formed, and Cu71–Cu103, Cu75–Cu103, Cu76–Cu103, Cu83–Cu103, Cu86–Cu103, Cu98–Cu103 and Cu102–Cu103 parted"}], "notes_on_the_results": {"doubts": ["The path's start lies 0.82 eV above the surface before the step. No path up to it was converged, so a higher saddle may lie there."]}}], "other_sorts_that_were_searched": [{"sort": "joining as a disulfide", "equation": "2 C₂H₅S* → (C₂H₅S)₂", "outcome": "The potential ranked it behind those above, so DFT didn't follow it."}], "notes_on_the_results": {"doubts": ["In C₂H₅S* → C₂H₅* + S* nothing was followed to the gas. Its products lie where the path ended, which may be far above their lowest places. So the molecule may decompose nearly as fast as it crosses that top.", "At the top of C₂H₅S* → C₂H₅* + S* one of the face's Cu atoms is pulled 2.0 Å out of it. The top's energy includes that, so it isn't the reaction's on a flat face."]}, "run_times": ["r²SCAN+rVV10 relaxation, with the learned potential PET-MAD choosing the steps, 2 runs (174 to 180 atoms): 306 to 1,085 s each on 16 vCPUs (Intel Xeon).", "r²SCAN+rVV10 single point, with a search for lower electronic states, 10 runs (174 to 180 atoms): 913 to 1,961 s each on 16 vCPUs (AMD EPYC, Intel Xeon).", "search for the step's paths with the learned potential PET-MAD and D3(BJ), 3 runs (180 atoms): 1,619 to 7,349 s each on 32 vCPUs (AMD EPYC, Intel Xeon).", "r²SCAN+rVV10 search for saddles and their ends in the DFT code, with the learned potential PET-MAD choosing the steps, 2 runs (180 atoms): 2,431 to 12,868 s each on 16 vCPUs (AMD EPYC).", "rev-vdW-DF2 single point, with a search for lower electronic states (180 atoms): 514 s on 16 vCPUs (AMD EPYC).", "optB88-vdW single point, with a search for lower electronic states (180 atoms): 604 s on 16 vCPUs (AMD EPYC).", "RPBE single point, with a search for lower electronic states (180 atoms): 532 s on 16 vCPUs (AMD EPYC).", "rev-vdW-DF2 single points on 2 structures in the DFT code, with a search for lower electronic states (180 atoms): 1,379 s on 16 vCPUs (Intel Xeon).", "optB88-vdW single points on 2 structures in the DFT code, with a search for lower electronic states (180 atoms): 1,378 s on 16 vCPUs (Intel Xeon).", "RPBE single points on 2 structures in the DFT code, with a search for lower electronic states (180 atoms): 1,060 s on 16 vCPUs (AMD EPYC).", "r²SCAN+rVV10 search for saddles and their ends in the DFT code, with the learned potential PET-MAD choosing the steps (180 atoms): 52,307 s on 32 vCPUs (Intel Xeon).", "r²SCAN+rVV10 single point, with a search for lower electronic states, 6 runs (180 atoms): 419 to 2,547 s each on 32 vCPUs (AMD EPYC, Intel Xeon).", "r²SCAN+rVV10 relaxation of a molecule in the DFT code, with the learned potential PET-MAD choosing the steps (6 atoms): 19 s on 8 vCPUs (AMD EPYC).", "r²SCAN+rVV10 single point of a molecule in the DFT code, with a search for lower electronic states (6 atoms): 24 s on 8 vCPUs (AMD EPYC).", "rev-vdW-DF2 single point of a molecule in the DFT code, with a search for lower electronic states (6 atoms): 21 s on 8 vCPUs (AMD EPYC).", "optB88-vdW single point of a molecule in the DFT code, with a search for lower electronic states (6 atoms): 19 s on 8 vCPUs (AMD EPYC).", "RPBE single point of a molecule in the DFT code, with a search for lower electronic states (6 atoms): 12 s on 8 vCPUs (AMD EPYC).", "rev-vdW-DF2 single points on 4 structures in the DFT code, with a search for lower electronic states (180 atoms): 1,362 s on 32 vCPUs (Intel Xeon).", "optB88-vdW single points on 4 structures in the DFT code, with a search for lower electronic states (180 atoms): 1,479 s on 32 vCPUs (AMD EPYC).", "RPBE single points on 4 structures in the DFT code, with a search for lower electronic states (180 atoms): 2,500 s on 32 vCPUs (Intel Xeon).", "r²SCAN+rVV10 force constants by finite differences in the DFT code, 2 runs (180 atoms): 1,665 to 2,042 s each on 16 vCPUs (AMD EPYC)."]}